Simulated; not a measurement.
{"formula": "Nb3O5", "space_group": "Cc", "property": "band gap and magnetic moments under pressure", "method": {"name": "r²SCAN, from cells of slightly less and more volume with the shape and atoms relaxed, at 0 K", "program": "dft", "known_error": "In our tests of r²SCAN on nine mostly stiff crystals without moments, the gap's dE/d ln V was on average 1.0 eV from the measured one and its dE/dP 7 meV per GPa, though a soft crystal's error per GPa can be many times that, and those tests say nothing of a magnet's slopes."}, "notes": ["The remaining notes are on the crystal's structure and ground state.", "r²SCAN can choose the wrong magnetic order, or give one to a crystal that really has none."], "caution": "The crystal's structure or ground state is in some doubt; see the notes after the results.", "values": {"gap_slope_with_pressure_meV_per_GPa": -45.8, "gap_slope_with_log_volume_eV": 7.55, "least_direct_gap_slope_with_log_volume_eV": 6.14, "log_moment_slope_with_log_volume": 2.2, "hydrostatic_bulk_modulus_GPa": 165}, "structure": {"cell": {"a": 10.638, "b": 5.107, "c": 7.794, "beta": 116.32}, "sites": [["Nb", "4a", 0, 0.0205, 0], ["Nb", "4a", 0.1033, 0.4645, 0.1779], ["Nb", "4a", 0.2176, 0.0091, 0.3718], ["O", "4a", 0.0056, 0.1523, 0.2572], ["O", "4a", 0.1104, 0.3185, 0.9321], ["O", "4a", 0.1991, 0.1718, 0.6224], ["O", "4a", 0.3054, 0.3452, 0.3462], ["O", "4a", 0.4191, 0.1577, 0.0308]], "relaxed_in": "r²SCAN", "starting_structure": "a guess, made by putting other elements into another crystal's structure, and relaxing or resizing it with learned potentials"}, "ground_state": {"method": "r²SCAN", "program": "dft", "energy_above_hull_meV_per_atom": 116, "band_gap_eV": 0.19, "magnetic_order": "antiferromagnetic"}, "notes_on_the_results": {"notes": ["With 1% less and more volume (steps of 0.01 in ln V), and the shape and atoms relaxed, in the same magnetic order, the pressure changes by +1.68 and −1.62 GPa, which is a bulk modulus of 165 GPa. Each 1% of volume changes a by 0.47%, b by 0.32% and c by 0.30%, and the angles too.", "The r²SCAN gap changes by −76 meV when squeezed and by +75 meV when stretched, so dE/d ln V is 7.55 eV and dE/dP is −45.8 meV per GPa.", "The least direct gap changes by −61 meV when squeezed and by +62 meV when stretched, so its dE/d ln V is 6.14 eV and its dE/dP is −37.3 meV per GPa.", "The integral of the spin density's size, which is 0.11 μB per atom, changes by −2.04% when squeezed and by +2.35% when stretched, so d ln m/d ln V is 2.20.", "The remaining notes are on the crystal's structure and ground state.", "Another structure of this formula, one built by analogy in space group P2_1/c, lies 30 meV per atom below the crystal.", "In r²SCAN, a gap as narrow as this crystal's is often half the real one, or less."]}, "run_times": {"this_property": ["r²SCAN relaxation in a fixed cell, 9 runs (32 atoms, 96 k-points, spin-polarised): from 61 s (3 steps) to 2.7 min (8 steps) on 16 vCPUs (AMD EPYC), summing to 16 min.", "r²SCAN single point with band energies, 3 runs (32 atoms, 96 k-points, bands at 114 k-points, spin-polarised): 83 s to 2.4 min each on 16 vCPUs (AMD EPYC), summing to 5.7 min.", "Together these used 5.7 vCPU-hours."]}}